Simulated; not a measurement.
{"property": "XPS core-level shifts at a defect", "host": "silicon", "formula": "Si", "space_group": "Fd-3m", "defect": "Ga on a site of Si next to an interstitial F", "symbol": "Ga_Si–F_i(0)", "charge": 0, "series": ["Core-level shifts of F in silicon", "Core-level shifts of Ga in silicon", "Core-level shifts of the host's atoms around a guest on a site of Si next to an interstitial F in silicon"], "method": "Every value is calculated by DFT, and not measured, in the plane-wave PAW program VASP 6.6.1. The cell has 216 sites, on a lattice from r²SCAN in our DFT code, with one mean-value k-point, a cutoff of 410 eV, a finer grid for the density than usual and the PAW files F, Ga_d_GW and Si_GW. The start is the lowest state of this charge in an earlier search of many sites, shapes and spins, in r²SCAN and HSE06. Its relaxation is in the meta-GGA r²SCAN, as a closed shell. That state's bonds, charges and core levels are used to choose at most three atoms, within 5.5 Å of the defect. On that structure, r²SCAN, the screened hybrid HSE06 and the GGA PBEsol give each one's binding energy as the difference of two total energies (ΔSCF), without and with a whole core hole. Its electron leaves the cell, the valence electrons relax, and the atoms and the other core electrons are held. The hole has no spin, and there is no spin–orbit coupling. Such an energy holds a constant of the PAW file, so only its shift is given, from a reference in the same supercell. Our own code aligns each cell with the perfect one by its far atoms' core levels, and takes out the potential of a charged defect's images, as Kumagai and Oba's point charges (Phys. Rev. B 89, 195205) in the crystal's calculated static permittivity. The warm-ups start from neutral atoms' density, which in a charged cell draws a harmless warning from VASP's mixer (BRMIX).", "definitions": "A positive shift is to a higher binding energy. It's that between two peaks of one sample, with one Fermi level, in the limit of few defects. A defect that moves the Fermi level also moves all the peaks together, which isn't counted. A charged defect's own potential is counted, with no screening by free carriers or by a nearby defect of the other sign. The initial-state part is from the Kohn–Sham core level in the ground state, and the screening part is the rest, which is negative where the electrons screen the hole better than at the reference. The final state is the one that an SCF with a closed shell reached, and there are no satellites, widths or intensities. Few atoms lie beside a dilute defect, so a shift doesn't show that its peak could be seen. A small v is a vacancy.", "lab_check": "This method missed its lab check, whose mark was a mean miss of 25%. On 36 shifts of a host's atom with one or two known bonds changed, r²SCAN's mean miss was 0.63 eV, or 56% of the measured shifts' mean size (59% in HSE06 and 52% in PBEsol). Of the 34 that were measured at 0.3 eV or more, it gave 33 the right sign and 1 almost no shift, but it gave the smaller shift of Si–H in silicon the wrong sign. All are lines of O, C, Si, Ge or As, so no metal's line was checked, and none was measured at a lone defect in a bulk crystal. They are of the same bond at a surface, at an interface or in a film, where its strain, screening and charge differ. Our shift was too large in 13 of the 14 where our defect was charged (mostly O–H), and too small in 15 of the 22 where it was neutral. On 6 shifts between two forms of a guest, mostly in heavily doped or implanted samples, r²SCAN's mean miss was 2.55 eV (89%), with every sign right. Most of that miss is from two shifts in SiO₂ between forms of opposite charge, which it made about 2.5 times too large.", "known_error": "In our tests in r²SCAN, a cell about twice as large moved 35 shifts at 16 charged defects by a mean 0.02 eV (1.5% of their mean size) and at most 0.08, and 12 shifts at 6 neutral ones by a mean 0.04 eV (6%) and at most 0.15, at a deep defect in silicon. A cutoff of 600 eV with harder PAW files for the light elements moved 20 shifts by a mean 0.01 eV (0.7%). Like atoms' core levels in the perfect cells differ by up to 0.04 eV, and mostly by under 0.01, so a shift of under 0.1 eV means little. Searching 61 defects again, with three times the random moves, found a lower state at 7 of their 183 stable charges (4%).", "notes": ["With one k-point, atoms that should be alike beside a deep defect in silicon can differ in their places and shifts, and the most shifted of them is the one given. ", "In our tests on a few gas molecules, the frozen core of this PAW file for Si made Si 2p shifts about 10% larger than all-electron ΔSCF's in PySCF with bonds to F or Cl, and about 20% with bonds to O."], "lines": [{"line": "F 1s", "atom": "F1", "which": "the defect's own F", "neighbours_in_r²SCAN": "1 Si at 1.66 Å and 1 Ga at 1.99 Å", "against": "the line of F_i(+1) in the same crystal", "shift_eV": {"r²SCAN": -1.52, "HSE06": -1.53, "PBEsol": -1.42}, "agreement_between_methods": "The three methods agree on the sign. They span 0.11 eV, or 7% of their mean size.", "parts_in_r²SCAN_eV": {"initial_state": -1.57, "screening": 0.05}, "alignment_and_images_included_in_r²SCAN_eV": -0.22, "reference_sites_in_r²SCAN": [{"neighbours": "2 Si at 1.75 Å"}]}, {"line": "Ga 2p", "atom": "Ga2", "which": "the defect's own Ga", "neighbours_in_r²SCAN": "1 F at 1.99 Å and 3 Si at 2.35 to 2.36 Å", "against": "the line of Ga_Si(-1) in the same crystal", "shift_eV": {"r²SCAN": 1.05, "HSE06": 1.06, "PBEsol": 0.93}, "agreement_between_methods": "The three methods agree on the sign. They span 0.13 eV, or 13% of their mean size.", "parts_in_r²SCAN_eV": {"initial_state": 0.78, "screening": 0.27}, "alignment_and_images_included_in_r²SCAN_eV": 0.23, "reference_sites_in_r²SCAN": [{"neighbours": "4 Si at 2.38 Å"}]}, {"line": "Si 2p", "atom": "Si3", "which": "the Si whose bonds the defect changes most, or one of several such, which is on or near a site of its own, 1.7 Å from the nearest part of the defect", "neighbours_in_r²SCAN": "1 F at 1.66 Å and 3 Si at 2.33 Å", "against": "the line of Si in the perfect crystal", "shift_eV": {"r²SCAN": 1.13, "HSE06": 1.15, "PBEsol": 0.99}, "agreement_between_methods": "The three methods agree on the sign. They span 0.16 eV, or 15% of their mean size.", "parts_in_r²SCAN_eV": {"initial_state": 0.88, "screening": 0.25}, "alignment_and_images_included_in_r²SCAN_eV": 0.01, "reference_sites_in_r²SCAN": [{"neighbours": "4 Si at 2.36 Å"}]}], "structure_in_r²SCAN": {"shape": "One F lies between the sites, with 1 Si at 1.66 Å and 1 Ga at 1.99 Å. One Ga lies 0.73 Å from a 4-fold site of Si, with 1 F at 1.99 Å and 3 Si at 2.35 to 2.36 Å. Those two atoms are 1.99 Å apart.", "largest_force_eV_per_Å": 0.03, "triplet_above_the_closed_shell_at_this_structure_and_k_point_eV": 1.07, "nearest_and_most_shifted_atoms": {"columns": "atom, x, y and z (Å from the defect's middle), and initial-state shift (eV; F 1s, Ga 2p and Si 2p) from its own site in the perfect crystal, or for one of the defect's own atoms from its reference", "rows": ["F1 -0.482 0.561 0.663 -1.57", "Ga2 0.482 -0.561 -0.663 +0.78", "Si3 -1.579 1.523 1.448 +0.88", "Si4 -1.343 -1.606 -1.705 -0.37", "Si5 1.545 1.254 -1.720 -0.39", "Si6 1.565 -1.640 1.136 -0.40", "Si7 0.045 2.717 2.616 -0.05", "Si8 -2.762 -0.128 2.588 -0.03", "Si9 -2.723 2.651 -0.237 +0.01", "Si10 0.071 -2.926 -3.020 -0.05", "Si11 2.868 -0.144 -3.034 -0.09", "Si12 2.886 -2.957 -0.247 -0.11", "Si13 1.412 1.219 3.838 +0.09", "Si14 2.791 -0.149 2.474 +0.01", "Si15 -1.284 -1.489 3.838 +0.09", "Si16 1.415 3.941 1.123 +0.09"]}, "references": {"F_i(+1)": "One F lies between the sites, with 2 Si at 1.75 Å. Of the host's other atoms, these have drawn apart: Si–Si from 2.36 to 3.50 Å.", "Ga_Si(-1)": "One Ga lies on a 4-fold site of Si, with 4 Si at 2.38 Å."}, "primitive_cell_Å": ["0.0000 2.7221 -2.7221", "-2.7221 -2.7221 0.0000", "0.0000 2.7221 2.7221"], "supercell_matrix": [[-3, -6, -3], [-3, 0, 3], [-3, 0, -3]], "nearest_image_Å": 16.3}, "run_times": ["r²SCAN relaxation in VASP, with core levels and a triplet's single point, 3 runs (216 to 217 atoms): 1,020 to 1,546 s each on 16 vCPUs (AMD EPYC).", "r²SCAN relaxation of the perfect cell in VASP, with core levels (216 atoms): 643 s on 16 vCPUs (AMD EPYC).", "r²SCAN single point in VASP, and its Bader charges in critic2 (216 atoms): 1,472 s on 16 vCPUs (AMD EPYC).", "r²SCAN single points without a core hole and with each, in VASP, from a semilocal warm-up, 4 runs (216 to 217 atoms): 589 to 3,029 s each on 16 vCPUs (AMD EPYC, Intel Xeon).", "HSE06 single point without a core hole, in VASP, from a semilocal warm-up, 4 runs (216 to 217 atoms): 1,165 to 2,381 s each on 16 vCPUs (AMD EPYC, Intel Xeon).", "HSE06 single point with a core hole, in VASP, from a semilocal warm-up, 6 runs (216 to 217 atoms): 1,392 to 2,235 s each on 16 vCPUs (AMD EPYC, Intel Xeon).", "PBEsol single points without a core hole and with each, in VASP, from a semilocal warm-up, 4 runs (216 to 217 atoms): 281 to 832 s each on 16 vCPUs (AMD EPYC, Intel Xeon).", "PBEsol single point without a core hole, in VASP, from a semilocal warm-up (216 atoms): 143 s on 16 vCPUs (Intel Xeon)."]}